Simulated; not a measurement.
{"material": "amorphous SiO₂/largely crystalline HfO₂ with an oxide layer of 50% Sr and 50% Zr", "family": "dipole layers between amorphous silica and largely crystalline hafnia", "design": {"dopant": "Zr", "codopant": "Sr", "share": 50}, "added_cations_1e14_per_cm2": {"Sr": 3.63, "Zr": 3.63}, "method": "Learned potentials made this structure. NEP89 quenched the two films, and PET-MAD relaxed them, and then, with every mass set to 25 u, melted the middle of the stack at 5000 K, held it at 3200 K for 4.5 ps, cooled it to 1400 K in 9 ps and then to 100 K, and relaxed it. r²SCAN at 500 eV (PAW, Γ point, dipole correction) then relaxed it for up to 12 steps, towards 0.12 eV/Å. Atoms tagged 0 stayed where the potentials put them, and those tagged 2 moved as one body. The undoped stacks' and crystalline oxides' values were calculated beforehand in the DFT code, with the same PAW files. A threshold shift is the vacuum step of a blank, which is the same stack with a layer of HfO₂, less this stack's.", "check_against_measurements": "This method missed its check: for six elements, differences between mean shifts were 0.32 V off, where 0.25 was allowed and predicting no change gives 0.44. That supports a large change's direction, and not its size. The other quantities are unchecked. Measured with Sr alone, in other stacks: the most negative of five caps of unknown dose (Kirsch et al., Applied Physics Letters, 2008), whose shifts were 0.25 to 0.6 V in size (Sivasubramani et al., VLSI Symposium 2007). No measured shift was compared for Zr.", "limits": "There is no silicon channel, gate metal or fixed charge, and the layer was put at the interface by hand. The potentials have no explicit long-range electrostatics. PET-MAD's energies favour large dipoles more than r²SCAN's do, so it probably exaggerates differences between layers. The slab's free faces can set its gap. The melt's height is fixed by an assumed volume for each oxide, which the added thickness mostly repeats.", "note": "This is one small glass. Its step scatters from glass to glass by 0.6 to 1.2 V, depending on the layer, so only the mean of many is a prediction. A state's shares are as the DFT code divides it among the atoms, and another division would give other shares.", "zero_of_the_shifts": "The blank only adds HfO₂ to HfO₂, which should shift nothing, yet its vacuum step lies 0.26 ± 0.05 V from that of the stack with no layer, for an unknown cause. So the zero of these shifts is unsure by about that much, and those from the blank were mostly more negative than the measured ones.", "threshold_shift_of_all_cells_V": {"mean": -0.602, "standard_error": 0.078, "cells": 128, "mean_from_the_stack_with_no_layer": -0.338}, "r2SCAN": {"vacuum_step_hafnia_less_silica_eV": -0.478, "slab_gap_eV": 4.133, "highest_filled_state_shares": {"O": 0.95, "Si": 0.0, "Hf": 0.01, "Zr": 0.02, "Sr": 0.01}, "lowest_empty_state_shares": {"O": 0.38, "Si": 0.0, "Hf": 0.62, "Zr": 0.0, "Sr": 0.0}, "threshold_shift_V": -1.344, "largest_force_left_eV_per_angstrom": 0.058, "dopants": {"Sr": {"effective_coordination_number": 5.24, "oxygen_bond_angstrom": 2.551, "share_of_its_oxygens_on_Si": 0.52, "share_of_its_oxygens_on_Hf": 0.48}, "Zr": {"effective_coordination_number": 4.51, "oxygen_bond_angstrom": 2.042, "share_of_its_oxygens_on_Si": 0.21, "share_of_its_oxygens_on_Hf": 0.43}}, "Si_O_Si_bridges": 44, "oxygens_on_one_Si": 8, "O_O_bonds": 0}, "structure_from_the_learned_potentials": {"cell_angstrom": [10.5, 10.5, 29.0], "elements": "O O Si O O O O O O Si Si Si Si O O Si O Si O O O Si Si O O Si O O Si O O O O Si O Si Si O O Si O O O O O O O O Si O O O Si O O O O Si Si Si Si O Si Si O O O O O Si O O Hf O O Hf O Hf Hf O O O Hf Hf O O Hf O Hf O Hf O O O Hf O Hf O O O O O Hf O O O O O O O O O O O O O O O O Hf O O Hf Hf O O O Hf O O Hf Hf O O O Hf O O Hf Hf O Hf Hf Hf Zr Sr Zr O O O O Sr O O O Zr O O O Sr O Zr O Sr", "tags": "11001001010010001110111011101010100111100110100101100101011000010011101021212121212121112222221211111221222211121111211111121122221122221221212211111111111111111111", "positions_angstrom": [[9.417, 2.065, 12.073], [4.458, 8.484, 9.84], [0.344, 5.976, 6.114], [9.718, 9.804, 5.303], [4.366, 2.202, 10.213], [4.152, 6.838, 7.801], [7.251, 0.693, 5.187], [0.254, 8.43, 11.914], [0.529, 8.757, 7.421], [6.968, 10.425, 11.249], [0.458, 9.596, 8.793], [3.5, 6.407, 6.374], [5.682, 6.012, 12.427], [6.832, 5.11, 6.664], [0.654, 3.058, 7.846], [5.507, 4.121, 6.532], [6.889, 10.382, 9.642], [9.287, 8.411, 11.11], [7.912, 5.654, 9.007], [6.113, 8.684, 7.807], [1.07, 2.493, 10.483], [5.487, 2.836, 9.387], [7.879, 5.579, 10.609], [4.323, 5.068, 5.917], [0.806, 0.111, 17.888], [1.493, 9.398, 11.442], [5.058, 7.518, 12.313], [5.189, 3.599, 8.04], [0.262, 2.097, 9.111], [5.562, 2.706, 5.66], [6.95, 5.914, 13.395], [8.28, 10.356, 7.39], [7.202, 1.454, 11.703], [6.818, 10.139, 8.073], [4.544, 0.043, 5.271], [0.492, 1.926, 11.937], [4.084, 4.169, 14.156], [4.635, 2.679, 13.93], [9.642, 9.072, 9.648], [5.759, 1.071, 5.824], [3.595, 9.379, 7.421], [5.454, 10.014, 11.784], [6.986, 2.957, 9.779], [9.48, 6.137, 7.044], [1.163, 2.563, 13.242], [8.721, 3.647, 7.394], [3.735, 7.748, 5.412], [1.669, 9.255, 9.832], [0.486, 8.895, 5.787], [9.219, 2.051, 9.59], [8.746, 6.888, 11.1], [1.92, 6.02, 6.592], [4.563, 8.34, 8.225], [5.025, 4.851, 15.35], [1.916, 9.595, 5.342], [6.287, 5.682, 10.945], [0.292, 7.362, 5.218], [4.498, 8.714, 11.431], [5.144, 3.972, 16.698], [8.717, 0.44, 5.919], [3.476, 9.358, 5.793], [0.119, 4.393, 5.635], [10.071, 3.192, 6.629], [8.284, 2.574, 10.872], [9.642, 1.796, 5.917], [0.574, 0.648, 8.417], [1.29, 9.691, 14.394], [3.01, 9.13, 12.002], [4.443, 5.06, 12.811], [8.234, 5.179, 7.531], [8.12, 9.381, 11.734], [5.866, 0.78, 7.42], [6.691, 5.933, 22.286], [6.679, 5.774, 20.086], [4.942, 7.046, 21.996], [6.832, 7.03, 18.241], [6.69, 4.56, 23.759], [5.132, 4.369, 19.781], [1.444, 3.269, 23.387], [6.765, 8.414, 19.865], [3.193, 4.56, 23.757], [4.752, 2.527, 19.198], [8.443, 8.519, 23.382], [3.34, 1.66, 17.992], [1.445, 9.774, 21.8], [1.804, 7.932, 18.802], [8.534, 4.446, 19.633], [10.172, 0.52, 20.149], [3.191, 5.933, 22.284], [3.192, 9.81, 23.758], [10.192, 0.686, 22.282], [10.192, 4.562, 23.759], [3.192, 2.119, 23.813], [6.692, 7.369, 23.811], [1.288, 9.625, 19.623], [1.444, 4.524, 21.803], [10.39, 7.05, 18.375], [6.907, 3.245, 19.983], [8.522, 3.084, 18.062], [5.192, 0.357, 17.963], [8.612, 5.929, 18.259], [8.44, 4.524, 21.804], [8.443, 3.269, 23.386], [10.283, 5.742, 20.201], [10.192, 2.121, 23.811], [3.191, 7.368, 23.809], [4.942, 1.798, 21.996], [10.192, 7.372, 23.81], [6.73, 9.966, 15.231], [3.652, 3.475, 17.087], [0.142, 5.8, 14.664], [8.441, 9.774, 21.798], [6.645, 0.448, 20.142], [10.042, 8.467, 19.816], [3.25, 5.241, 19.993], [4.978, 8.074, 18.085], [8.442, 7.048, 21.995], [0.461, 2.409, 16.328], [8.956, 3.937, 14.751], [6.771, 1.866, 18.51], [8.228, 8.538, 17.875], [2.918, 0.702, 16.294], [10.14, 1.868, 18.443], [6.692, 0.683, 22.286], [10.147, 3.228, 19.956], [1.736, 2.521, 18.864], [10.192, 9.812, 23.752], [1.443, 8.519, 23.383], [4.942, 9.771, 21.801], [1.444, 1.8, 21.996], [8.402, 9.651, 19.642], [1.354, 4.38, 19.667], [4.943, 4.522, 21.801], [6.693, 2.119, 23.812], [6.693, 9.81, 23.758], [4.943, 8.517, 23.385], [1.03, 5.378, 17.973], [8.442, 1.8, 21.995], [3.192, 0.683, 22.287], [0.895, 0.416, 15.872], [1.442, 7.049, 21.994], [5.106, 9.597, 19.517], [10.191, 5.934, 22.287], [4.943, 3.268, 23.384], [0.555, 3.819, 14.819], [3.615, 1.462, 12.296], [8.323, 9.033, 15.807], [8.406, 0.634, 18.25], [2.733, 7.561, 15.458], [9.4, 0.229, 15.537], [5.529, 5.127, 17.855], [3.196, 6.359, 17.413], [6.2, 2.752, 16.692], [0.036, 8.034, 16.594], [7.294, 6.908, 16.156], [8.399, 5.961, 14.74], [8.5, 4.21, 11.226], [2.536, 4.353, 14.581], [9.08, 7.847, 14.329], [7.532, 1.838, 14.672], [3.183, 0.046, 19.815], [0.923, 7.75, 14.832], [1.138, 0.414, 11.85], [4.493, 9.365, 15.88]]}, "structure_after_r2SCAN": {"cell_angstrom": [10.5, 10.5, 29.0], "elements": "O O Si O O O O O O Si Si Si Si O O Si O Si O O O Si Si O O Si O O Si O O O O Si O Si Si O O Si O O O O O O O O Si O O O Si O O O O Si Si Si Si O Si Si O O O O O Si O O Hf O O Hf O Hf Hf O O O Hf Hf O O Hf O Hf O Hf O O O Hf O Hf O O O O O Hf O O O O O O O O O O O O O O O O Hf O O Hf Hf O O O Hf O O Hf Hf O O O Hf O O Hf Hf O Hf Hf Hf Zr Sr Zr O O O O Sr O O O Zr O O O Sr O Zr O Sr", "tags": "11001001010010001110111011101010100111100110100101100101011000010011101021212121212121112222221211111221222211121111211111121122221122221221212211111111111111111111", "positions_angstrom": [[9.518, 2.13, 12.075], [4.501, 8.473, 9.841], [0.344, 5.976, 6.114], [9.718, 9.804, 5.303], [4.397, 2.153, 10.222], [4.152, 6.838, 7.801], [7.251, 0.693, 5.187], [0.338, 8.524, 11.893], [0.529, 8.757, 7.421], [7.033, 10.434, 11.239], [0.458, 9.596, 8.793], [3.5, 6.407, 6.374], [5.905, 6.153, 12.46], [6.832, 5.11, 6.664], [0.654, 3.058, 7.846], [5.507, 4.121, 6.532], [6.926, 10.386, 9.636], [9.372, 8.435, 11.122], [7.968, 5.67, 9.003], [6.113, 8.684, 7.807], [1.097, 2.565, 10.438], [5.498, 2.832, 9.396], [7.995, 5.628, 10.605], [4.323, 5.068, 5.917], [1.316, 0.276, 17.859], [1.57, 9.474, 11.404], [5.14, 7.596, 12.353], [5.189, 3.599, 8.04], [0.278, 2.098, 9.108], [5.562, 2.706, 5.66], [7.217, 6.144, 13.378], [8.28, 10.356, 7.39], [7.315, 1.45, 11.698], [6.818, 10.139, 8.073], [4.544, 0.043, 5.271], [0.599, 2.01, 11.918], [4.467, 4.196, 14.154], [5.026, 2.715, 13.901], [9.656, 9.088, 9.643], [5.759, 1.071, 5.824], [3.595, 9.379, 7.421], [5.514, 10.058, 11.771], [6.996, 2.97, 9.798], [9.48, 6.137, 7.044], [1.336, 2.652, 13.186], [8.721, 3.647, 7.394], [3.735, 7.748, 5.412], [1.703, 9.283, 9.796], [0.486, 8.895, 5.787], [9.236, 2.037, 9.583], [8.944, 6.88, 11.081], [1.92, 6.02, 6.592], [4.563, 8.34, 8.225], [5.442, 4.944, 15.28], [1.916, 9.595, 5.342], [6.435, 5.861, 10.95], [0.292, 7.362, 5.218], [4.565, 8.749, 11.426], [5.656, 4.113, 16.647], [8.717, 0.44, 5.919], [3.476, 9.358, 5.793], [0.119, 4.393, 5.635], [10.071, 3.192, 6.629], [8.335, 2.593, 10.865], [9.642, 1.796, 5.917], [0.574, 0.648, 8.417], [1.76, 9.814, 14.35], [3.074, 9.161, 11.955], [4.75, 5.099, 12.81], [8.234, 5.179, 7.531], [8.155, 9.356, 11.722], [5.866, 0.78, 7.42], [7.256, 6.125, 22.228], [7.22, 5.962, 20.019], [5.507, 7.239, 21.937], [7.357, 7.234, 18.212], [7.254, 4.752, 23.7], [5.678, 4.546, 19.73], [2.008, 3.462, 23.328], [7.31, 8.604, 19.84], [3.758, 4.753, 23.699], [5.291, 2.713, 19.129], [9.007, 8.712, 23.324], [3.867, 1.802, 17.941], [2.009, 9.967, 21.742], [2.35, 8.123, 18.729], [9.079, 4.654, 19.583], [10.723, 0.702, 20.102], [3.755, 6.125, 22.226], [3.756, 10.002, 23.7], [10.757, 0.879, 22.224], [10.756, 4.755, 23.701], [3.757, 2.312, 23.755], [7.257, 7.562, 23.753], [1.823, 9.801, 19.58], [2.008, 4.716, 21.744], [10.961, 7.218, 18.317], [7.45, 3.441, 19.935], [9.064, 3.314, 18.025], [5.721, 0.531, 17.897], [9.159, 6.166, 18.224], [9.005, 4.717, 21.746], [9.007, 3.461, 23.328], [10.855, 5.938, 20.137], [10.757, 2.313, 23.752], [3.756, 7.561, 23.751], [5.507, 1.99, 21.938], [10.757, 7.564, 23.752], [7.186, 10.1, 15.127], [4.175, 3.584, 17.022], [0.552, 5.942, 14.714], [9.005, 9.966, 21.74], [7.192, 0.643, 20.073], [10.569, 8.652, 19.716], [3.801, 5.431, 19.934], [5.498, 8.25, 18.061], [9.006, 7.241, 21.937], [0.883, 2.528, 16.311], [9.332, 4.094, 14.635], [7.316, 2.069, 18.457], [8.662, 8.788, 17.792], [3.382, 0.85, 16.24], [10.677, 2.077, 18.406], [7.256, 0.876, 22.228], [10.691, 3.43, 19.918], [2.277, 2.7, 18.819], [10.756, 10.005, 23.694], [2.008, 8.712, 23.324], [5.506, 9.963, 21.743], [2.008, 1.993, 21.937], [8.94, 9.852, 19.576], [1.912, 4.553, 19.623], [5.508, 4.714, 21.742], [7.257, 2.312, 23.754], [7.257, 10.003, 23.699], [5.507, 8.709, 23.327], [1.585, 5.539, 17.917], [9.006, 1.992, 21.937], [3.756, 0.876, 22.228], [1.343, 0.527, 15.85], [2.006, 7.242, 21.936], [5.653, 9.787, 19.469], [10.756, 6.127, 22.228], [5.508, 3.46, 23.326], [0.907, 3.952, 14.815], [3.738, 1.5, 12.429], [8.784, 9.192, 15.726], [8.956, 0.852, 18.198], [3.217, 7.667, 15.413], [9.859, 0.374, 15.43], [6.04, 5.282, 17.785], [3.751, 6.508, 17.383], [6.747, 2.927, 16.627], [0.524, 8.261, 16.539], [7.767, 7.058, 16.116], [8.778, 6.123, 14.658], [8.552, 4.226, 11.202], [2.91, 4.338, 14.552], [9.505, 7.973, 14.26], [7.935, 1.954, 14.52], [3.728, 0.23, 19.754], [1.413, 7.864, 14.812], [1.234, 0.492, 11.808], [4.977, 9.524, 15.839]]}, "run_times": ["melt and quench of 2 cells with the learned potential PET-MAD, 64 runs (164 atoms): 3,184 to 4,962 s each on 4 vCPUs (AMD EPYC, Intel Xeon).", "r²SCAN relaxation, 128 runs (164 atoms): 120 to 1,260 s each on 16 vCPUs (AMD EPYC, Intel Xeon).", "HSE06 single point, 4 runs (164 atoms): 461 to 1,024 s each on 16 vCPUs (AMD EPYC, Intel Xeon)."]}